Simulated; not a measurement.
{"formula": "BiAm3Ru4O14", "space_group": "R-3m", "property": "electric field gradients and quadrupole couplings", "method": {"name": "r²SCAN", "program": "dft", "known_error": "In our tests on 74 crystals, none a known magnet or with a U, 83 quadrupole couplings lay typically 10% from the measured ones, but small ones can be far off, and in four salts with nearly degenerate d orbitals Fe's Mössbauer splittings were mostly 1.6 to 3 times too large."}, "notes": ["The gradients are for atoms at rest. Vzz is the tensor's principal value of largest size. A coupling is the size of eQVzz/h, for the isotope's tabulated quadrupole moment Q (Stone, IAEA, INDC(NDS)-0833, 2021, and for Bi arXiv:2503.19488). A site's number counts its element's sites in the structure's order. The gradients are calculated with harder PAW data than usual, which can change the gradients at elements other than Bi by about a tenth.", "Spin–orbit coupling is left out, which can move the gradients at and beside Bi and Am. In our tests it moved some heavy elements' by next to nothing, and Bi's in Bi₂Se₃ by over half.", "The gradients are those of the magnetic state, whose order, uneven filling of the orbitals or slight distortion can give a site a gradient or an asymmetry that the structure's symmetry forbids. Where it makes a site's atoms differ, the largest is given. An NQR line leaves out the hyperfine field of that order, which would split it.", "The remaining notes are on the crystal's structure and ground state.", "Nearly all the compounds of Am from which the hull is built are copies of like elements' compounds, so a missing competing phase is likelier than usual.", "A partly filled 5f shell has several states in r²SCAN, and a calculation can end in one that is up to 0.1 eV per atom above the lowest, with another gap and another ranking of the magnetic orders. In our tests against measurement, r²SCAN bound trivalent americium too weakly, by about 0.8 eV for each Am atom, and tetravalent by 0.4. So it can make americium divalent where it really isn't.", "The ground state's moments on americium are the spins alone, without the orbital moments that spin–orbit coupling brings. In trivalent americium, the usual kind, the orbital moment cancels the spin, so americium may really have no moment.", "r²SCAN puts the filled 5f levels of americium too high and the empty ones too low, which can close a gap, and then makes its magnetic order unreliable.", "Without a U, r²SCAN can turn an insulating oxide or halide with moments into a metal.", "The magnetic orders were compared without spin–orbit coupling, which is strong on Ru, and can change which is lowest.", "r²SCAN can give a metal moments that are too large, or that the real one lacks, and can choose the wrong order."], "caution": "Some of these results are doubtful; see the notes after them.", "values": {"sites": {"Bi": {"Vzz_1e21_V_per_m2": 0.59, "asymmetry": 0.0, "Vzz_axis": "along c (towards a neighbouring O)", "isotope": "209Bi", "quadrupole_coupling_size_MHz": 6.02, "highest_NQR_line_MHz": 1.0}, "Am": {"Vzz_1e21_V_per_m2": null}, "Ru1": {"Vzz_1e21_V_per_m2": -16.1, "asymmetry": 0.0, "isotope": "101Ru", "quadrupole_coupling_size_MHz": 179, "highest_NQR_line_MHz": 53.7}, "Ru2": {"Vzz_1e21_V_per_m2": -8.52, "asymmetry": 0.35, "isotope": "101Ru", "quadrupole_coupling_size_MHz": 94.8, "highest_NQR_line_MHz": 27.8}, "O1": {"Vzz_1e21_V_per_m2": 1.87, "asymmetry": 0.0, "isotope": "17O", "quadrupole_coupling_size_MHz": 1.15, "highest_NQR_line_MHz": 0.346}, "O2": {"Vzz_1e21_V_per_m2": 5.21, "asymmetry": 0.4, "isotope": "17O", "quadrupole_coupling_size_MHz": 3.22, "highest_NQR_line_MHz": 0.939}, "O3": {"Vzz_1e21_V_per_m2": 4.88, "asymmetry": 0.91, "isotope": "17O", "quadrupole_coupling_size_MHz": 3.02, "highest_NQR_line_MHz": 0.81}}}, "structure": {"cell": {"a": 7.344, "c": 17.617}, "sites": [["Bi", "3a", 0, 0, 0], ["Am", "9d", 0.5, 0, 0.5], ["Ru", "3b", 0, 0, 0.5], ["Ru", "9e", 0.5, 0, 0], ["O", "6c", 0, 0, 0.1284], ["O", "18h", 0.1383, 0.8617, 0.4444], ["O", "18h", 0.1378, 0.8622, 0.6933]], "relaxed_in": "r²SCAN", "starting_structure": "a guess, made by putting other elements into another crystal's structure, with its cell estimated from like compounds, by learned potentials and a fit to DFT's volumes"}, "ground_state": {"method": "r²SCAN", "program": "dft", "energy_above_hull_meV_per_atom": 8, "magnetic_order": "ferrimagnetic"}, "notes_on_the_results": {"notes": ["In 10²¹ V/m², Vzz comes out as −40.9 (asymmetry 0.18) at Am. That isn't given as a value, since the f shell may be partly filled, and this calculation can't be relied on for which of its orbitals are filled.", "At Bi, a coarser mesh of k-points changes the gradient by 16%.", "By Löwdin's projections, Bi's p orbital along the axis of Vzz holds 0.49 electrons, and the two across it 0.54 each on average. These counts move charge from anions to cations, so they compare only between sites with like neighbours, and to about 0.03 electron. In our tests an imbalance of under 0.2 electron followed the gradient poorly.", "At Ru1, Ru2, O1, O2 and O3, a coarser mesh of k-points may change the gradient by up to a quarter, or by 0.04 × 10²¹ V/m² where it is small.", "Where the asymmetry is near 1, Vzz's sign and axis say little.", "The remaining notes are on the crystal's structure and ground state.", "Spin–orbit coupling takes the ground state's density of states at the Fermi level from 0.29 to 0.36 per eV per atom."]}, "run_times": {"this_property": ["r²SCAN single point with electric field gradients, 2 runs (22 atoms, spin-polarised, 800 eV cutoff): 3.7 min (7×7×7 k-mesh) and 6.2 min (9×9×9 k-mesh) on 16 vCPUs (Intel Xeon).", "r²SCAN single point (22 atoms, 7×7×7 k-mesh, spin-polarised): 92 s on 16 vCPUs (Intel Xeon).", "Together these used 3.1 vCPU-hours."]}}